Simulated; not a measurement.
{"formula": "Fe3GeC", "space_group": "C2/c", "property": "magnetic moments under pressure", "method": {"name": "r²SCAN, from cells of slightly less and more volume with the shape and atoms relaxed, at 0 K", "program": "dft", "known_error": "In our tests of r²SCAN on three strongly magnetic metals, the net moment's fall with pressure was within 12% of the measured one in two of them, but three times too small in YFe₂, and in 29 crystals whose d ln m/d ln V was 1 or more, another meta-GGA found no magnetic order in half, and typically differed by a factor of two in the rest."}, "notes": ["The remaining notes are on the crystal's structure and ground state.", "r²SCAN puts the magnetic metals Cr, Fe and Co too low in energy beside many of their compounds, so one that has been made can seem unstable, most of all where that element is among its competing phases.", "A non-collinear magnetic order, of which none was calculated, may be lower.", "r²SCAN can give a metal moments that are too large, or that the real one lacks, and can choose the wrong order."], "caution": "The crystal's structure or ground state is in some doubt; see the notes after the results.", "values": {"log_moment_slope_with_log_volume": 1.48, "hydrostatic_bulk_modulus_GPa": 152}, "structure": {"cell": {"a": 9.098, "b": 5.364, "c": 5.39, "beta": 121.73}, "sites": [["Fe", "4e", 0, 0.7099, 0.25], ["Fe", "8f", 0.233, 0.0462, 0.6959], ["Ge", "4e", 0, 0.2373, 0.25], ["C", "4c", 0.25, 0.25, 0]], "relaxed_in": "r²SCAN", "starting_structure": "a calculated one from the Alexandria database"}, "ground_state": {"method": "r²SCAN", "program": "dft", "energy_above_hull_meV_per_atom": 206, "magnetic_order": "antiferromagnetic", "kind_of_order_is_decided_in_this_method": false}, "notes_on_the_results": {"notes": ["With 2% less and more volume (steps of 0.02 in ln V), and the shape and atoms relaxed, in the same magnetic order, the pressure changes by +3.17 and −2.90 GPa, which is a bulk modulus of 152 GPa. Each 1% of volume changes a by 0.30%, b by 0.31% and c by 0.41%, and the angles too.", "The integral of the spin density's size, which is 1.51 μB per atom, changes by −3.00% when squeezed and by +2.90% when stretched, so d ln m/d ln V is 1.48.", "The remaining notes are on the crystal's structure and ground state.", "The crystal's relaxation began in space group I4/mcm with 10 atoms in the primitive cell, and didn't keep that symmetry.", "The magnetic order is undecided, since the lowest states are too close to rank with confidence."]}, "run_times": {"this_property": ["r²SCAN relaxation in a fixed cell, 7 runs (10 atoms, 810 k-points, spin-polarised): from 37 s (2 steps) to 1.7 min (6 steps) on 16 vCPUs (AMD EPYC), summing to 8.0 min."]}}